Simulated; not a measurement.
{"formula": "(NH4)2SrFe(CN)6·2H2O", "space_group": "C2/c", "property": "Mössbauer parameters", "of": {"nucleus": "57Fe"}, "method": {"name": "r²SCAN+rVV10", "program": "dft", "known_error": "In our tests its isomer shifts missed 37 measured ones by 0.07 mm/s on average, and its splittings were typically a quarter off, but far more in FeSi, FeP and FeSe and where d orbitals are nearly degenerate."}, "notes": ["The parameters are for atoms at rest. Velocities are for the γ ray of 14.41 keV. The splitting has the sign of eQVzz, for the excited level's tabulated quadrupole moment Q of +160 mb (Stone, IAEA, INDC(NDS)-0833, 2021).", "The isomer shift is against α-iron, at room temperature, from the density at the nucleus by a straight line that is fitted to the measured shifts of 37 sites.", "The remaining notes are on the crystal's structure and ground state.", "The gap in r²SCAN+rVV10 is typically 20 to 30% too narrow, by our tests."], "structure": {"cell": {"a": 12.103, "b": 7.413, "c": 15.05, "beta": 106.61}, "sites": [["Sr", "4e", 0, 0.2341, 0.25], ["Fe", "4c", 0.25, 0.25, 0], ["C", "8f", 0.138, 0.0868, 0.935], ["C", "8f", 0.1543, 0.3198, 0.0726], ["C", "8f", 0.1876, 0.4335, 0.9145], ["O", "8f", 0.1913, 0.0635, 0.2538], ["N", "8f", 0.0675, 0.0159, 0.3953], ["N", "8f", 0.0984, 0.3685, 0.1201], ["N", "8f", 0.1107, 0.2423, 0.5738], ["N", "8f", 0.1549, 0.449, 0.3614], ["H", "8f", 0.0594, 0.1545, 0.5976], ["H", "8f", 0.0891, 0.2274, 0.5032], ["H", "8f", 0.0969, 0.3739, 0.5907], ["H", "8f", 0.1959, 0.2077, 0.6021], ["H", "8f", 0.2292, 0.0254, 0.7994], ["H", "8f", 0.237, 0.0644, 0.2104]], "relaxed_in": "r²SCAN+rVV10", "starting_structure": "a measured one from the Crystallography Open Database"}, "values": {"sites": {"Fe": {"isomer_shift_mm_per_s": -0.2, "quadrupole_splitting_mm_per_s": -0.1, "Vzz_1e21_V_per_m2": -0.55, "asymmetry": 0.7, "Vzz_axis": "at 25° to its shortest bond (to C)"}}}, "ground_state": {"method": "r²SCAN+rVV10", "program": "dft", "energy_above_hull_meV_per_atom": 127, "magnetic_order": "none"}, "notes_on_the_results": {"notes": ["By Löwdin's projections, Fe's d orbitals hold 6.83 electrons, and dxy + dx²−y² − (dxz + dyz)/2 − dz² is −0.01, with z along the axis of Vzz. These counts move charge from anions to cations, so they compare only between sites with like neighbours, and to about 0.03 electron. A positive imbalance makes Vzz more positive, but uneven p orbitals, which aren't counted, often outweigh it."]}, "run_times": {"this_property": ["r²SCAN+rVV10 single point with electric field gradients (60 atoms, 60 k-points): 24 s on 16 vCPUs (AMD EPYC).", "r²SCAN+rVV10 single point (60 atoms, 60 k-points): 38 s on 16 vCPUs (AMD EPYC).", "Together these used 17 vCPU-minutes."]}}